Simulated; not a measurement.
{"formula": "Ba3WO6", "space_group": "Fm-3m", "property": "point defect", "of": {"defect": "O vacancy"}, "method": {"name": "r²SCAN supercell at one k-point, searched from several starting structures in PBEsol, corrected for its size, and set against HSE06's band edges", "program": "VASP 6.6.1, with our DFT code for the band edges and the permittivity, and pydefect 0.10.1 for the correction", "known_error": "Seven anion vacancies' levels were 0.6 eV from measured ones on average; formation energies were 0.5 eV off for Schottky and Frenkel pairs, nearly all in halides, and a like calculation of neutral oxygen vacancies was 0.8 eV off."}, "notes": ["The remaining notes are on the crystal's structure and ground state.", "A real form can lie above another if it is made at high pressure or temperature. DFT can also misrank two forms, as r²SCAN puts rutile above anatase, and hcp Co above bcc.", "In a wide-gap oxide of Ti, V, Nb, Ta, Mo or W, the gap in r²SCAN is typically 0 to 15% below the measured edge of absorption, by our tests."], "caution": "Some of these results are doubtful; see the notes after them.", "structure": {"cell": {"a": 8.852}, "sites": [["Ba", "4a", 0, 0, 0], ["Ba", "8c", 0.25, 0.25, 0.25], ["W", "4b", 0.5, 0.5, 0.5], ["O", "24e", 0.2831, 0, 0]], "relaxed_in": "r²SCAN", "starting_structure": "a calculated one from the Materials Project"}, "values": {"stable_charges": null, "transition_levels": null, "formation_energy_with_fermi_level_at_valence_band_top_eV": null, "formation_energy_with_fermi_level_in_mid_gap_eV": null}, "ground_state": {"method": "r²SCAN", "program": "our DFT code", "energy_above_hull_meV_per_atom": 106, "magnetic_order": "none"}, "notes_on_the_results": {"notes": ["By its imaginary polar vibration the perfect crystal would distort at 0 K, and these numbers are for the undistorted form.", "Charges from +2 to 0 were calculated, in a supercell of 60 atoms whose images lie 10.8 Å apart. There, at one mean-value k-point, away from Γ, VASP relaxed two defect structures with PBEsol, and then, with r²SCAN, the best at each charge that the defect held. A relaxation stops, often at its first step in the second functional, once it is predicted to gain under 4 meV more in the first or 8 meV in the second, and that gain is counted. One that runs out of steps may have up to 50 meV left. The size correction (after Kumagai and Oba) uses a static permittivity taken as over 200. In our DFT code's perturbation theory with r²SCAN a polar vibration is imaginary, at 68i cm⁻¹, so the crystal has no static permittivity of its own, and that vibration is taken as real and very soft.", "The band edges are HSE06's, by our DFT code, 4.1 eV apart. Aligned by the mean electrostatic potential, HSE06's valence-band top lies 0.69 eV below r²SCAN's, and its conduction-band bottom 0.35 eV above r²SCAN's, whose gap is 3.03 eV with the supercell's settings. These values leave out spin–orbit coupling, which hardly changes the ground state's gap. Unless it is said below, a deep level stays put while those edges move, so its depth changes by that edge's shift.", "The defect's levels aren't settled, since at a charge of +2 and 0 the whole cell rearranged. Started from the same rearrangement, the perfect supercell falls by 1.32 eV in PBEsol, so at the search's rough settings the crystal itself isn't stable.", "These further numbers aren't settled. States at a charge of +2 and 0 aren't counted, since the whole cell rearranged. If they are counted, then by r²SCAN's own states, at +2 and 0, (+2/0) lies 0.36 eV below the conduction-band bottom. A rearranged cell's energy may include the 1.32 eV that the perfect supercell gains too. The formation energy in mid-gap is then −7.36 eV, under the conditions of growth that favour the defect most.", "The remaining notes are on the crystal's structure and ground state.", "The crystal lies 106 meV per atom above another structure of this formula, one built by analogy with a form of Sr₃WO₆, in space group P1."]}, "run_times": {"this_property": ["Our DFT code, HSE06 single point with band energies (10 atoms, 3×3×3 k-mesh, bands at 2 k-points): 18 s on 16 vCPUs (AMD EPYC).", "Our DFT code, r²SCAN single point with band energies (10 atoms, 5×5×5 k-mesh, bands at 4 k-points): 5 s on 4 vCPUs (AMD EPYC).", "Our DFT code, r²SCAN DFPT Γ-point phonons, permittivity and Born charges with their ground state (10 atoms, 4×4×4 k-mesh, further k-points of its own for the field's response): 34 s on 4 vCPUs (AMD EPYC).", "pydefect, finite-size charge corrections, 2 runs: 3 s each on 4 vCPUs.", "Its runs, timed or not, include those on the perfect crystal, and any on an element, but not those behind its hull of competing phases."]}}